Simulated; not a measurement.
{"material": "amorphous Zr₅₆Hf₃₇La₇ oxynitride with 35% N", "nominal_atomic_percent": {"Hf": 13.85, "La": 2.62, "N": 21.9, "O": 40.68, "Zr": 20.96}, "how_its_cells_were_made": "The learned potential PET-MAD-S 1.6 cooled 6 melts of about 98 atoms (starting temperature 4500 K) at 98 to 99 K/ps, with its pressure corrected to DFT's, to 45% of their starting temperature, and then to 300 K in a few ps. VASP, in r²SCAN+rVV10 without spin, then relaxed each glass's atoms and volume at 0 K. Springs kept the hot anions from pairing. So fast a quench leaves more disorder than a real glass has, and the composition may really crystallise or unmix.", "cells": 6, "density": {"method": "The volume that VASP's r²SCAN+rVV10 gave after the learned potential's quench.", "known_error": "It was 4% from the measured density (root mean square) in 45 oxide glasses and dense films.", "g_per_cm3": 7.1}, "thermal_conductivity": {"method": "Calculated by the harmonic theory of Allen and Feldman, in r²SCAN+rVV10 without spin, by our plane-wave PAW DFT code. That relaxed each cell's atoms again at its volume, to 0.003 eV/Å, and found its force constants by perturbation theory, at 500 eV and Γ. They were interpolated to 4×4×4 wavevectors, with the long-ranged forces of the Born charges. A mode's diffusivity sums its couplings to the others by the heat flux, and we gave that sum's delta function a Gaussian's standard deviation of 1.1 to 1.2 meV, which is four spacings of the lower half of the modes. The modes have Bose–Einstein statistics, and the structure is frozen at every temperature. Anharmonicity, the long free paths of sound waves, any electrons' heat and a film's interfaces are left out.", "known_error": "It usually reads low, and it failed its check on films. For about 55 bulk oxide glasses at room temperature, it gave a median 0.8 of the measured value, and 0.65 to 1.1 for eight in ten. About a quarter of those were measured as diffusivities, which we multiplied by our own heat capacities. For 19 oxide and nitride films the median was 0.8 too, but that range was 0.5 to 1.6, and it predicted the changes between one laboratory's films no better than assuming none. In–Zn and In–Ga–Zn oxides read 0.45 to 0.75, and no oxide of Hf or Zr could be checked. Other temperatures are nearly unchecked, and the cold values can be much lower still, as Si₃N₄'s was at 100 K.", "numerical_tests": "In tests on three to fourteen oxide cells each, other k-points, a higher cutoff or HSE06 moved the value at 300 K by under 2%. Twice the atoms moved Al₂O₃'s by 2%, and SiO₂'s by −1 ± 8%. VASP's force constants, with our own sum, agreed within 3% in two cells.", "cautions": ["Some of these results are doubtful; see the notes after them."], "at_300_k_w_per_m_k": 0.845, "its_standard_error_over_the_cells": 0.01, "by_cell_at_300_k_w_per_m_k": {"1": 0.852, "2": 0.804, "3": 0.812, "4": 0.895, "5": 0.85, "6": 0.858}, "thermal_diffusivity_at_300_k_mm2_per_s": 0.357, "by_temperature_w_per_m_k": {"100 K": 0.422, "150 K": 0.582, "200 K": 0.7, "250 K": 0.785, "300 K": 0.845, "400 K": 0.92, "500 K": 0.961, "600 K": 0.986}, "notes_on_the_results": {"cautions": ["In cells 4, 5 and 6, some interpolated modes away from Γ are imaginary, and are left out.", "In cells 4 and 5, halving or doubling the Gaussian changes the value at 100 K by 11 to 13%."]}}, "minimum_thermal_conductivity": {"method": "Cahill and Pohl's formula, for comparison, with the speeds of sound from Voigt's averages of VASP's r²SCAN+rVV10 elastic constants. For those a learned potential proposed how the ions follow a strain.", "known_error": "For about 75 oxides and nitrides, the value at 300 K was a median 1.0 times the measured one, and 0.7 to 1.6 for eight in ten. Such cells' Young's moduli average about a fifth under the measured ones, so the speeds are probably a tenth low.", "longitudinal_and_transverse_speeds_km_per_s": [5.25, 2.73], "at_300_k_w_per_m_k": 0.94, "at_high_temperature_w_per_m_k": 1.1}, "thermodynamics": {"method": "Our harmonic sums over the same r²SCAN+rVV10 modes of our DFT code, at constant volume.", "known_error": "They weren't checked against measurements. They leave out anharmonicity, expansion, the glass transition and the configurational entropy.", "heat_capacity_j_per_g_k": {"100 K": 0.139, "150 K": 0.209, "200 K": 0.264, "250 K": 0.304, "300 K": 0.333, "400 K": 0.371, "500 K": 0.391, "600 K": 0.404}, "vibrational_entropy_at_300_k_j_per_k_and_mole_of_atoms": 20.2, "zero_point_energy_mev_per_atom": 66.8}, "vibrations": {"method": "Our sums over the same harmonic r²SCAN+rVV10 modes and Allen–Feldman diffusivities of our DFT code, with the cells pooled. A participation ratio is 1 where all atoms share a mode's energy equally.", "known_error": "They weren't checked against measurements. In four cells of various glasses, VASP's wavenumbers agreed within about 5 cm⁻¹ (root mean square). So small a cell describes the lowest band poorly, and overstates a localised mode's participation ratio.", "columns": ["per cent of the modes", "their mean diffusivity in mm²/s", "per cent of the conductivity at 300 K", "their mean participation ratio at Γ", "per cent of the infrared intensity at Γ, by the Born charges of every cell"], "by_wavenumber_per_cm": {"0 to 50": [1.7, 1.014, 6.3, 0.17, 0.1], "50 to 100": [7.4, 0.515, 13.9, 0.23, 0.7], "100 to 150": [10.6, 0.416, 15.7, 0.27, 1.6], "150 to 200": [9.0, 0.382, 11.9, 0.32, 2.9], "200 to 250": [8.2, 0.321, 8.8, 0.35, 5.3], "250 to 300": [7.8, 0.277, 6.9, 0.36, 10.1], "300 to 350": [7.2, 0.28, 6.1, 0.34, 15.6], "350 to 400": [7.3, 0.304, 6.3, 0.33, 14.9], "400 to 450": [7.0, 0.332, 6.1, 0.33, 12.9], "450 to 500": [7.2, 0.313, 5.5, 0.31, 10.9], "500 to 550": [6.4, 0.293, 4.2, 0.31, 9.2], "550 to 600": [5.4, 0.282, 3.1, 0.28, 5.3], "600 to 650": [3.8, 0.257, 1.8, 0.25, 4.0], "650 to 700": [3.3, 0.282, 1.5, 0.25, 1.9], "700 to 750": [3.3, 0.254, 1.2, 0.2, 1.9], "750 to 800": [2.7, 0.197, 0.7, 0.14, 1.4], "800 to 850": [1.3, 0.071, 0.1, 0.07, 0.7], "850 to 900": [0.3, 0.04, 0.0, 0.03, 0.4], "900 to 950": [0.1, 0.028, 0.0, 0.02, 0.1]}}, "dielectric_response": {"method": "Perturbation theory in r²SCAN+rVV10 by our DFT code, on a shifted 2×2×2 mesh, with the ions' part from the harmonic modes at Γ. One soft mode can dominate that part in a cell, so these are medians over every cell.", "known_error": "These weren't themselves checked against measurements. In 356 oxide cells both constants were a median 2% above those of a method in VASP, whose static constant erred by about 25% against measured oxides. That one was 1.6 to 1.8 times too high for five of nine films with much La or Zr, and only 0.4 to 0.6 of the four highest measured constants, those of Nb₂O₅, SrTa₂O₆, LaLuO₃ and a bismuth borate.", "electronic_dielectric_constant": 5.7, "static_dielectric_constant": 26.4, "mean_born_charges_e": {"Hf": 4.88, "La": 4.39, "N": -3.33, "O": -2.72, "Zr": 5.01}}, "run_times": ["r²SCAN+rVV10 relaxation, perturbation theory with a field and Allen–Feldman sums in our DFT code, 6 runs (96 to 99 atoms): 655 to 816 s each on 16 vCPUs (AMD EPYC)."]}